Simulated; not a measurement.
{"formula": "V3Cr13", "space_group": "Amm2", "property": "relaxed structure and formation energy", "method": {"name": "r²SCAN", "program": "dft", "known_error": "On magnetic metals in our tests, it missed measured formation enthalpies by 0.08 eV per atom and volumes by 2% on average. Its competing phases and elements may have used any of our builds. Put on one zero, their energies agreed within 0.13 meV per atom in nine of ten, but about one magnetic run in fifty ended in another state."}, "notes": ["A learned potential took the relaxation's first steps, and DFT finished it. No distortion of lower symmetry was looked for, except any that an order of spins or orbitals brings, so the crystal may be unstable against one.", "The hull is built from a list of measured and predicted phases of these elements, in the same method. Most of those were relaxed by a learned potential and then loosely by DFT, which in a few left the potential's cell as it was.", "In our tests the cohesive energies of 22 transition metals missed by 0.4 eV per atom on average, and a compound carries its elements' errors in proportion.", "The states at the Fermi level are averaged over about 0.1 eV.", "A label such as V1 counts that element's sites, in the structure's order.", "The formation energy is relative to bcc V and antiferromagnetic bcc Cr.", "Our list of phases has no other structure of this formula, so none was compared.", "r²SCAN puts the magnetic metals Cr, Fe and Co too low in energy beside many of their compounds, so one that has been made can seem unstable, most of all where that element is among its competing phases. In our tests, the formation energies of CoSb, Co₂P, Zr₂Co, HfCo₂, FeGe, FeSi and Cr₃Si lay about 0.1 to 0.2 eV per atom above measured ones, but those of Pt's alloys with Cr or Fe (CrPt₃, FePt, FePt₃ and Fe₃Pt) lay about as far below.", "r²SCAN can give a metal moments that are too large, or that the real one lacks, and can choose the wrong order."], "values": {"formation_energy_eV_per_atom": 0.026, "energy_above_hull_meV_per_atom": 26, "cohesive_energy_eV_per_atom": 3.68, "band_gap_eV": 0.0, "states_at_fermi_level_per_eV_per_atom": 0.55, "unenhanced_sommerfeld_coefficient_mJ_per_K2_per_mol_of_atoms": 1.29, "density_g_per_cm3": 6.65, "volume_Å3_per_atom": 12.94, "magnetic_order": "ferrimagnetic", "kind_of_order_is_decided_in_this_method": true, "net_moment_μB_per_formula_unit": 1.12, "dimensions_of_bonding": 3, "is_polar": true, "nearest_neighbours_Å": {"Cr–Cr": 2.55, "V–Cr": 2.55}, "neighbours": {"V1": "12 Cr (6 at 2.55 to 2.56 and 6 at 2.94 to 2.99 Å) and 2 V at 2.58 Å", "V2": "11 Cr (7 at 2.57 and 4 at 2.97 Å) and 3 V (1 at 2.58, 1 at 2.93 and 1 at 2.94 Å)", "Cr1, Cr3 and Cr6": "12 Cr (6 at 2.55 to 2.56 and 6 at 2.94 to 2.99 Å) and 2 V at 2.57 Å", "Cr2 and Cr5": "10 Cr (6 at 2.55 to 2.56 and 4 at 2.94 to 2.99 Å) and 4 V (2 at 2.57 and 2 at 2.94 to 2.99 Å)", "Cr4": "1 V at 2.55 Å and 13 Cr (7 at 2.55 and 6 at 2.93 to 2.97 Å)", "Cr7": "11 Cr (7 at 2.56 and 4 at 2.93 to 2.97 Å) and 3 V (1 at 2.56 and 2 at 2.97 Å)"}, "lowest_mixture_of_other_formulas": [{"formula": "Cr", "share_of_atoms": 0.812}, {"formula": "V", "share_of_atoms": 0.188}], "energy_above_that_mixture_meV_per_atom": 26}, "structure": {"cell": {"a": 5.87, "b": 8.397, "c": 8.402}, "sites": [["V", "2a", 0, 0, 0], ["V", "4c", 0.2501, 0, 0.2524], ["Cr", "2a", 0, 0, 0.5038], ["Cr", "2b", 0.5, 0, 0.0009], ["Cr", "2b", 0.5, 0, 0.5042], ["Cr", "4c", 0.25, 0, 0.7524], ["Cr", "4d", 0, 0.2487, 0.7521], ["Cr", "4e", 0.5, 0.2486, 0.7524], ["Cr", "8f", 0.25, 0.2499, 0.5023]], "relaxed_in": "r²SCAN", "before_relaxation": {"source": "a calculated one from the Alexandria database", "space_group": "Amm2", "cell": {"a": 5.745, "b": 8.128, "c": 8.134}, "sites": [["V", "2a", 0, 0, 0], ["V", "4c", 0.2514, 0, 0.255], ["Cr", "2a", 0, 0, 0.5062], ["Cr", "2b", 0.5, 0, 0.0014], ["Cr", "2b", 0.5, 0, 0.5062], ["Cr", "4c", 0.2512, 0, 0.752], ["Cr", "4d", 0, 0.248, 0.7534], ["Cr", "4e", 0.5, 0.2475, 0.7538], ["Cr", "8f", 0.2512, 0.2491, 0.5034]]}}, "run_times": {"relaxation_and_ground_state": ["The learned potential PET-OMat, first guess at the structure, which DFT may not use (16 atoms): 8 s on 4 vCPUs (AMD EPYC).", "r²SCAN single point, 2 runs (16 atoms, 48 k-points, spin-polarised): 4.4 to 11 min each on 4 vCPUs (Intel Xeon).", "r²SCAN single point, 3 runs (16 atoms, spin-polarised, light settings): from 3.6 min (240 k-points) to 5.8 min (200 k-points) on 16 vCPUs, summing to 15 min.", "r²SCAN relaxation (16 atoms, 200 k-points, 5 steps): 73 s on 4 vCPUs (Intel Xeon 6975P-C).", "r²SCAN relaxation, 4 runs (16 atoms, spin-polarised): from 25 s (200 k-points, 2 steps) to 51 s (420 k-points, 4 steps) on 16 vCPUs, summing to 2.6 min.", "r²SCAN single point, 3 runs (16 atoms): from 44 s (256 k-points, light settings) to 90 s (432 k-points) on 4 vCPUs (Intel Xeon), summing to 3.0 min.", "r²SCAN single point, 85 runs (spin-polarised): from 15 s (16 atoms, 250 k-points, light settings) to 7.2 min (32 atoms, 128 k-points, light settings) on 16 vCPUs, summing to 83 min.", "r²SCAN single point with band energies (16 atoms, 420 k-points, bands at 188 k-points, spin-polarised): 57 s on 16 vCPUs (AMD EPYC).", "Together these used 28 vCPU-hours."]}}